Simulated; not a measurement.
{"formula": "CaLaBi", "space_group": "I4/mmm", "property": "magnetic moments under pressure", "method": {"name": "r²SCAN+rVV10, from cells of slightly less and more volume with the shape and atoms relaxed, at 0 K", "program": "dft", "known_error": "In our tests of r²SCAN on three strongly magnetic metals, the net moment's fall with pressure was within 12% of the measured one in two of them, but three times too small in YFe₂, and in 29 crystals whose d ln m/d ln V was 1 or more, another meta-GGA found no magnetic order in half, and typically differed by a factor of two in the rest."}, "notes": ["The values leave out spin–orbit coupling.", "The remaining notes are on the crystal's structure and ground state.", "Another structure of this formula, one from OQMD in space group I4/mmm too but with its atoms arranged differently, lies 22 meV per atom below the crystal."], "caution": "The crystal's structure or ground state is in some doubt; see the notes after the results.", "structure": {"cell": {"a": 4.688, "c": 17.876}, "sites": [["Ca", "4e", 0, 0, 0.1772], ["La", "4c", 0, 0.5, 0], ["Bi", "4e", 0, 0, 0.3581]], "relaxed_in": "r²SCAN+rVV10", "starting_structure": "a calculated one, made by putting other elements into a structure from the Materials Project or the Crystallography Open Database and relaxing it with the learned potential PET-OMat"}, "values": {"log_moment_slope_with_log_volume": 1.36, "hydrostatic_bulk_modulus_GPa": 39.4}, "ground_state": {"method": "r²SCAN+rVV10", "program": "dft", "energy_above_hull_meV_per_atom": 27, "magnetic_order": "ferromagnetic", "kind_of_order_is_decided_in_this_method": false}, "notes_on_the_results": {"notes": ["With 2% less and more volume (steps of 0.02 in ln V), and the shape and atoms relaxed, in the same magnetic order, the pressure changes by +0.82 and −0.76 GPa, which is a bulk modulus of 39.4 GPa. Each 1% of volume changes a by 0.41% and c by 0.17%.", "The integral of the spin density's size, which is 0.16 μB per atom, changes by −2.45% when squeezed and by +2.98% when stretched, so d ln m/d ln V is 1.36. The net moment changes by −0.009 and +0.012 μB per formula unit.", "The remaining notes are on the crystal's structure and ground state.", "The magnetic order is undecided, since the lowest states are too close to rank with confidence. DFT often gives a metal weak moments that the real one lacks, so this one's may not be real."]}, "run_times": {"this_property": ["r²SCAN+rVV10 relaxation in a fixed cell, 5 runs (6 atoms, 512 k-points, spin-polarised): from 16 s (1 step) to 31 s (4 steps) on 16 vCPUs (AMD EPYC), summing to 1.9 min."]}}